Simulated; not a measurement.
{"formula": "Ba2Sn3O8", "space_group": "C2/m", "property": "spin–orbit splittings at the band edges", "method": {"name": "r²SCAN with spin–orbit coupling", "program": "dft", "known_error": "In our tests on 11 semiconductors with no atom heavier than tellurium, r²SCAN's split-off energies were typically 5% under the measured ones (in Carrier and Wei, arXiv:cond-mat/0403409), while its gaps are usually too narrow, and its spin splittings have had only one test against measurement (Sakano et al., arXiv:1205.3005)."}, "notes": ["The bands, and so the gap, were made self-consistent with spin–orbit coupling, with no atom moved.", "The crystal has an inversion, which with time reversal keeps every level twofold, so no band's spins are split.", "Coordinates of k are in the reciprocal axes of the conventional cell.", "The remaining notes are on the crystal's structure and ground state.", "The gap in r²SCAN is typically 20 to 30% too narrow, by our tests."], "structure": {"cell": {"a": 12.628, "b": 6.488, "c": 5.476, "beta": 110.01}, "sites": [["Ba", "4i", 0.2821, 0, 0.8319], ["Sn", "2a", 0, 0, 0], ["Sn", "4h", 0, 0.2594, 0.5], ["O", "4i", 0.0914, 0, 0.4032], ["O", "4i", 0.3965, 0, 0.5215], ["O", "8j", 0.0929, 0.217, 0.8853]], "relaxed_in": "r²SCAN", "starting_structure": "a calculated one, made by putting other elements into a structure from the Materials Project or the Crystallography Open Database and relaxing it with the learned potential PET-OMat"}, "values": {"r²SCAN_gap_without_the_coupling_eV": 2.85, "r²SCAN_gap_with_the_coupling_eV": 2.85, "valence_top_at": "near k = (0, 0.52, 0)", "conduction_bottom_at": "Γ", "valence_spin_splitting_meV": 0, "valence_spin_splitting_coefficient_α_eV_Å": 0, "conduction_spin_splitting_meV": 0, "conduction_spin_splitting_coefficient_α_eV_Å": 0}, "ground_state": {"method": "r²SCAN", "program": "dft", "energy_above_hull_meV_per_atom": 46, "magnetic_order": "none"}, "notes_on_the_results": {"notes": ["Without the coupling, neither edge is a threefold level that lies clear of the other bands, so no split-off energy is given."]}, "run_times": {"this_property": ["r²SCAN+SOC single point with band energies (13 atoms, 48 k-points, with a search for the band edges): 4.1 min on 16 vCPUs (AMD EPYC)."]}}